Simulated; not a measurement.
{"formula": "FeNi6Pd", "space_group": "P4/mmm", "property": "electric field gradients and quadrupole couplings", "method": {"name": "r²SCAN", "program": "our DFT code", "known_error": "In our tests on 74 crystals, none a known magnet or with a U, 83 quadrupole couplings lay typically 10% from the measured ones, but small ones can be far off, and in four salts with nearly degenerate d orbitals Fe's Mössbauer splittings were mostly 1.6 to 3 times too large."}, "notes": ["The gradients are for atoms at rest. Vzz is the tensor's principal value of largest size. A coupling is the size of eQVzz/h, for the isotope's tabulated quadrupole moment Q (Stone, IAEA, INDC(NDS)-0833, 2021). A site's number counts its element's sites in the structure's order.", "The gradient at Pd is what is left of large parts that cancel. In our repeats of gradients over 0.3 × 10²¹ V/m² that passed our other checks, our DFT code's and VASP's sizes differed by over a quarter at 3 of 36 sites of Pd and 12 of 55 of Pt.", "The gradients are those of the magnetic state, whose order, uneven filling of the orbitals or slight distortion can give a site a gradient or an asymmetry that the structure's symmetry forbids. Where it makes a site's atoms differ, the largest is given. An NQR line leaves out the hyperfine field of that order, which would split it.", "The remaining notes are on the crystal's structure and ground state.", "r²SCAN puts the magnetic metals Cr, Fe and Co too low in energy beside many of their compounds, so one that has been made can seem unstable, most of all where that element is among its competing phases.", "r²SCAN can give a metal moments that are too large, or that the real one lacks, and can choose the wrong order."], "caution": "Some of these results are doubtful; see the notes after them.", "structure": {"cell": {"a": 3.566, "c": 7.092}, "sites": [["Fe", "1a", 0, 0, 0], ["Ni", "1c", 0.5, 0.5, 0], ["Ni", "1d", 0.5, 0.5, 0.5], ["Ni", "4i", 0, 0.5, 0.2398], ["Pd", "1b", 0, 0, 0.5]], "relaxed_in": "r²SCAN", "starting_structure": "a calculated one from the Alexandria database"}, "values": {"sites": {"Fe": {"Vzz_1e21_V_per_m2": -1.29, "asymmetry": 0.0}, "Ni1": {"Vzz_1e21_V_per_m2": 0.8, "asymmetry": 0.0, "Vzz_axis": "along c", "isotope": "61Ni", "quadrupole_coupling_size_MHz": 3.14, "highest_NQR_line_MHz": 1.57}, "Ni2": {"Vzz_1e21_V_per_m2": 1.45, "asymmetry": 0.0, "Vzz_axis": "along c", "isotope": "61Ni", "quadrupole_coupling_size_MHz": 5.7, "highest_NQR_line_MHz": 2.85}, "Ni3": {"Vzz_1e21_V_per_m2": 2.18, "asymmetry": 0.15, "Vzz_axis": "at right angles to c", "isotope": "61Ni", "quadrupole_coupling_size_MHz": 8.52, "highest_NQR_line_MHz": 4.28}, "Pd": {"Vzz_1e21_V_per_m2": -1.37, "asymmetry": 0.0, "isotope": "105Pd", "quadrupole_coupling_size_MHz": 21.9, "highest_NQR_line_MHz": 6.58}}}, "ground_state": {"method": "r²SCAN", "program": "our DFT code", "energy_above_hull_meV_per_atom": 36, "magnetic_order": "ferromagnetic"}, "notes_on_the_results": {"notes": ["By Löwdin's projections, Ni1's d orbitals hold 8.80 electrons, and dxy + dx²−y² − (dxz + dyz)/2 − dz² is +0.04, with z along the axis of Vzz; Ni2's d orbitals hold 8.80 electrons, and dxy + dx²−y² − (dxz + dyz)/2 − dz² is −0.02, with z along the axis of Vzz; Ni3's d orbitals hold 8.81 electrons, and dxy + dx²−y² − (dxz + dyz)/2 − dz² is +0.05, with z along the axis of Vzz. These counts move charge from anions to cations, so they compare only between sites with like neighbours, and to about 0.03 electron. A positive imbalance makes Vzz more positive, but uneven p orbitals, which aren't counted, often outweigh it.", "The gradient at Ni1, Ni2 and Ni3 is less sure than the known error says. In our repeats of gradients over 0.3 × 10²¹ V/m² that passed our other checks, our DFT code's and VASP's sizes differed by over a quarter at 17 of 48 sites of Ni and 12 of 44 of Ir, against 4% of all others.", "At Fe and Pd, a coarser mesh of k-points may change the gradient by up to a quarter, or by 0.04 × 10²¹ V/m² where it is small."]}, "run_times": {"this_property": ["Our DFT code, r²SCAN single point with electric field gradients, 2 runs (8 atoms, spin-polarised): 39 s (1,944 k-points) and 90 s (4,096 k-points) on 16 vCPUs (AMD EPYC).", "Our DFT code, r²SCAN single point (8 atoms, 968 k-points, spin-polarised): 91 s on 4 vCPUs (AMD EPYC).", "Together these used 40 vCPU-minutes."]}}